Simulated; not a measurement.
{"series": "Cl adatoms on bare faces of compounds and semiconductors", "what_changes": "the substrate", "about": "These values are gathered from the members' own records, and the series may have further members that aren't given here. A pair of members is compared in the methods that have both. The methods disagree on it if two put it in opposite orders, each by more than any stated margin, and it's otherwise too close to tell if one is within that margin. Signs are counted likewise. A percentage is null where the mean size is within the margin. Agreement between methods doesn't show that they're right.", "quantities": [{"quantity": "barrier for hopping, in any other direction, in eV", "methods_and_checks": ["Plane-wave PAW in the DFT code. Sites and paths were searched on a learned potential that was corrected to each member's first method, and were converged in every semilocal one, while any hybrid's values are single points. A barrier for hopping is the highest saddle on the lowest route that was found from the adatom's lowest site to a copy of it, less that site's energy. On flat faces, mostly of metals, r²SCAN+rVV10's barriers have a median error of 26% against 87 measurements, which misses our mark of 20%. Only 9 of them weren't on metals."], "members": [{"member": "bare AlN(10-10)", "r²SCAN+rVV10": 1.741, "rev-vdW-DF2": 1.502, "PBEsol": 1.505, "HSE06": 1.758}, {"member": "bare GaAs(110)", "note": "Its own record lists a doubt.", "r²SCAN+rVV10": 1.185, "rev-vdW-DF2": 1.154, "PBEsol": 1.062, "HSE06": 0.937}, {"member": "bare GaN(10-10)", "r²SCAN+rVV10": 1.607, "rev-vdW-DF2": 1.331, "PBEsol": 1.379, "HSE06": 1.606}, {"member": "bare Ge(100), with buckled dimers (p(2×2))", "note": "Its own record lists a doubt.", "r²SCAN+rVV10": 1.019, "rev-vdW-DF2": 1.068, "HSE06": 1.15}, {"member": "bare InAs(110)", "note": "Its own record lists a doubt.", "r²SCAN+rVV10": 0.942, "rev-vdW-DF2": 0.933, "PBEsol": 0.791, "HSE06": 0.705}, {"member": "bare InP(110)", "note": "Its own record lists a doubt.", "r²SCAN+rVV10": 0.993, "rev-vdW-DF2": 0.825, "PBEsol": 0.712, "HSE06": 0.922}, {"member": "bare NiAl(110)", "r²SCAN+rVV10": 0.129, "rev-vdW-DF2": 0.117, "RPBE": 0.192}, {"member": "bare NiSi(010), in the setting Pnma, whose b is the shortest axis", "note": "Its own record lists a doubt.", "r²SCAN+rVV10": 0.937, "rev-vdW-DF2": 0.828, "RPBE": 0.956}, {"member": "bare Si(100), with buckled dimers (p(2×2))", "note": "Its own record lists a doubt.", "r²SCAN+rVV10": 1.429, "rev-vdW-DF2": 1.216, "PBEsol": 1.236, "HSE06": 1.672}, {"member": "bare anatase TiO₂(101)", "note": "Its own record lists a doubt.", "r²SCAN+rVV10": 0.312, "rev-vdW-DF2": 0.293, "PBEsol": 0.322, "HSE06": 0.17}, {"member": "bare cubic TaN(100), distorted", "note": "Its own record lists a doubt.", "rev-vdW-DF2": 0.498, "r²SCAN+rVV10": 0.536, "RPBE": 0.583}, {"member": "bare monoclinic HfO₂(-111)", "note": "Its own record lists a doubt.", "rev-vdW-DF2": 0.669}, {"member": "bare rutile TiO₂(110)", "note": "Its own record lists a doubt.", "r²SCAN+rVV10": 0.905, "rev-vdW-DF2": 0.923, "PBEsol": 0.738}, {"member": "bare wurtzite ZnO(10-10)", "note": "Its own record lists a doubt.", "r²SCAN+rVV10": 1.115, "rev-vdW-DF2": 1.102, "PBEsol": 1.172, "HSE06": 0.349}, {"member": "bare α-quartz SiO₂(0001), closed by siloxane bridges", "note": "Its own record lists a doubt.", "r²SCAN+rVV10": 0.076, "rev-vdW-DF2": 0.096, "PBEsol": 0.119, "HSE06": 0.032}, {"member": "bare β-Mo₂N(001)", "note": "Its own record lists a doubt.", "rev-vdW-DF2": 0.294, "r²SCAN+rVV10": 0.258, "RPBE": 0.139}], "agreement": {"margin": 0.02, "all methods": {"on_each_member's_sign": {"agree": 15, "disagree": 0}, "on_each_pair's_order": {"agree": 90, "disagree": 10, "too_close_to_tell": 5}}, "r²SCAN+rVV10 against rev-vdW-DF2": {"on_each_member's_sign": {"agree": 15, "disagree": 0}, "on_each_pair's_order": {"agree": 98, "disagree": 3, "too_close_to_tell": 4}, "mean_difference": 0.0669, "mean_absolute_difference_as_percent_of_the_mean_size": 10.3, "mean_absolute_difference_in_changes_between_members_as_percent_of_their_mean_size": 22.5}, "PBEsol against rev-vdW-DF2": {"on_each_member's_sign": {"agree": 10, "disagree": 0}, "on_each_pair's_order": {"agree": 43, "disagree": 1, "too_close_to_tell": 1}, "mean_difference": -0.0339, "mean_absolute_difference_as_percent_of_the_mean_size": 7.7, "mean_absolute_difference_in_changes_between_members_as_percent_of_their_mean_size": 20.7}, "HSE06 against rev-vdW-DF2": {"on_each_member's_sign": {"agree": 10, "disagree": 0}, "on_each_pair's_order": {"agree": 38, "disagree": 6, "too_close_to_tell": 1}, "mean_difference": -0.0219, "mean_absolute_difference_as_percent_of_the_mean_size": 26.8, "mean_absolute_difference_in_changes_between_members_as_percent_of_their_mean_size": 77.9}, "RPBE against rev-vdW-DF2": {"on_each_member's_sign": {"agree": 4, "disagree": 0}, "on_each_pair's_order": {"agree": 5, "disagree": 1}, "mean_difference": 0.0333, "mean_absolute_difference_as_percent_of_the_mean_size": 25.5, "mean_absolute_difference_in_changes_between_members_as_percent_of_their_mean_size": 36.8}}}, {"quantity": "adsorption energy, in eV", "methods_and_checks": ["Plane-wave PAW in the DFT code. Sites and paths were searched on a learned potential that was corrected to each member's first method, and were converged in every semilocal one, while any hybrid's values are single points. An adsorption energy is from the clean slab and the free atom, and is negative where the atom binds. Against 26 measured adsorption energies of metal atoms, nearly all on metals, r²SCAN+rVV10's median error is 26% (0.53 eV; always guessing the measured median gives 15%), and it binds too strongly in 21. That misses our mark of 10%."], "members": [{"member": "bare AlN(10-10)", "r²SCAN+rVV10": -3.263, "rev-vdW-DF2": -3.012, "PBEsol": -2.997, "HSE06+D3(BJ)": -3.181}, {"member": "bare CoSi₂(111), ending in a Si–Co–Si trilayer", "r²SCAN+rVV10": -3.42, "rev-vdW-DF2": -3.235, "RPBE": -2.759}, {"member": "bare GaAs(110)", "note": "Its own record lists a doubt.", "r²SCAN+rVV10": -2.604, "rev-vdW-DF2": -2.673, "PBEsol": -2.728, "HSE06+D3(BJ)": -2.371}, {"member": "bare GaN(10-10)", "r²SCAN+rVV10": -2.937, "rev-vdW-DF2": -2.648, "PBEsol": -2.684, "HSE06+D3(BJ)": -2.861}, {"member": "bare Ge(100), with buckled dimers (p(2×2))", "note": "Its own record lists a doubt.", "r²SCAN+rVV10": -3.421, "rev-vdW-DF2": -3.477, "PBEsol": -3.453, "HSE06+D3(BJ)": -3.37}, {"member": "bare InAs(110)", "note": "Its own record lists a doubt.", "r²SCAN+rVV10": -2.484, "rev-vdW-DF2": -2.572, "PBEsol": -2.585, "HSE06+D3(BJ)": -2.244}, {"member": "bare InP(110)", "note": "Its own record lists a doubt.", "r²SCAN+rVV10": -2.532, "rev-vdW-DF2": -2.435, "PBEsol": -2.49, "HSE06+D3(BJ)": -2.46}, {"member": "bare MgO(100)", "r²SCAN+rVV10": -1.504, "rev-vdW-DF2": -1.471, "PBEsol": -1.505, "HSE06+D3(BJ)": -1.397}, {"member": "bare NiAl(110)", "r²SCAN+rVV10": -3.403, "rev-vdW-DF2": -3.274, "RPBE": -2.818}, {"member": "bare NiSi(010), in the setting Pnma, whose b is the shortest axis", "note": "Its own record lists a doubt.", "r²SCAN+rVV10": -3.874, "rev-vdW-DF2": -3.712, "RPBE": -3.34}, {"member": "bare RuAl(110)", "note": "Its own record lists a doubt.", "rev-vdW-DF2": -3.698, "r²SCAN+rVV10": -3.801, "RPBE": -3.167}, {"member": "bare RuO₂(110)", "rev-vdW-DF2": -3.013, "r²SCAN+rVV10": -2.991, "RPBE": -2.464}, {"member": "bare Si(100), with buckled dimers (p(2×2))", "note": "Its own record lists a doubt.", "r²SCAN+rVV10": -4.054, "rev-vdW-DF2": -3.855, "PBEsol": -4.136, "HSE06+D3(BJ)": -3.988}, {"member": "bare TaC(100)", "r²SCAN+rVV10": -4.04, "rev-vdW-DF2": -3.877, "RPBE": -3.512}, {"member": "bare TiC(100)", "r²SCAN+rVV10": -2.716, "rev-vdW-DF2": -2.704, "RPBE": -2.314}, {"member": "bare TiN(100)", "note": "Its own record lists a doubt.", "r²SCAN+rVV10": -4.177, "rev-vdW-DF2": -3.937, "RPBE": -3.591}, {"member": "bare TiN(111), ending in Ti", "note": "Its own record lists a doubt.", "rev-vdW-DF2": -5.374, "r²SCAN+rVV10": -5.413, "RPBE": -4.737}, {"member": "bare WC(0001), ending in W", "r²SCAN+rVV10": -4.815, "rev-vdW-DF2": -4.6, "RPBE": -3.934}, {"member": "bare ZrN(100)", "note": "Its own record lists a doubt.", "r²SCAN+rVV10": -4.916, "rev-vdW-DF2": -4.612, "RPBE": -4.329}, {"member": "bare anatase TiO₂(101)", "note": "Its own record lists a doubt.", "r²SCAN+rVV10": -0.699, "rev-vdW-DF2": -0.719, "PBEsol": -0.745, "HSE06+D3(BJ)": -0.559}, {"member": "bare cubic TaN(100), distorted", "note": "Its own record lists a doubt.", "rev-vdW-DF2": -4.344, "r²SCAN+rVV10": -4.562, "RPBE": -3.929}, {"member": "bare monoclinic HfO₂(-111)", "note": "Its own record lists a doubt.", "rev-vdW-DF2": -1.521, "PBEsol": -1.566}, {"member": "bare monoclinic ZrO₂(-111)", "note": "Its own record lists a doubt.", "r²SCAN+rVV10": -1.694, "rev-vdW-DF2": -1.49, "PBEsol": -1.574, "HSE06+D3(BJ)": -1.558}, {"member": "bare rutile TiO₂(110)", "note": "Its own record lists a doubt.", "r²SCAN+rVV10": -0.89, "rev-vdW-DF2": -1.112, "PBEsol": -1.088}, {"member": "bare tetragonal W₂N(001), of the β-Mo₂N type", "note": "Its own record lists a doubt.", "rev-vdW-DF2": -4.218, "r²SCAN+rVV10": -4.463, "RPBE": -3.8}, {"member": "bare wurtzite ZnO(10-10)", "note": "Its own record lists a doubt.", "r²SCAN+rVV10": -2.124, "rev-vdW-DF2": -2.098, "PBEsol": -2.136, "HSE06+D3(BJ)": -1.239}, {"member": "bare α-Al₂O₃(0001)", "note": "Its own record lists a doubt.", "r²SCAN+rVV10": -1.853, "rev-vdW-DF2": -2.053, "PBEsol": -1.954, "HSE06+D3(BJ)": -1.157}, {"member": "bare α-quartz SiO₂(0001), closed by siloxane bridges", "note": "Its own record lists a doubt.", "r²SCAN+rVV10": -0.216, "rev-vdW-DF2": -0.239, "PBEsol": -0.18, "HSE06+D3(BJ)": -0.186}, {"member": "bare β-Mo₂N(001)", "note": "Its own record lists a doubt.", "rev-vdW-DF2": -4.147, "r²SCAN+rVV10": -4.313, "RPBE": -3.571}, {"member": "bare β-Si₃N₄(0001)", "note": "Its own record lists a doubt, and the adatom is only metastable on the surface. A rearranged structure has an adsorption energy of -3.53 eV in r²SCAN+rVV10.", "r²SCAN+rVV10": -3.3, "rev-vdW-DF2": -3.224, "PBEsol": -3.291, "HSE06+D3(BJ)": -3.167}, {"member": "bare θ-TaN(0001), ending in Ta", "note": "Its own record lists a doubt.", "rev-vdW-DF2": -5.072, "r²SCAN+rVV10": -5.283, "RPBE": -4.442}], "agreement": {"margin": 0.02, "all methods": {"on_each_member's_sign": {"agree": 31, "disagree": 0}, "on_each_pair's_order": {"agree": 429, "disagree": 8, "too_close_to_tell": 13}}, "r²SCAN+rVV10 against rev-vdW-DF2": {"on_each_member's_sign": {"agree": 30, "disagree": 0}, "on_each_pair's_order": {"agree": 423, "disagree": 3, "too_close_to_tell": 9}, "mean_difference": -0.0956, "mean_absolute_difference_as_percent_of_the_mean_size": 4.6, "mean_absolute_difference_in_changes_between_members_as_percent_of_their_mean_size": 11.0}, "PBEsol against rev-vdW-DF2": {"on_each_member's_sign": {"agree": 16, "disagree": 0}, "on_each_pair's_order": {"agree": 118, "disagree": 0, "too_close_to_tell": 2}, "mean_difference": -0.0321, "mean_absolute_difference_as_percent_of_the_mean_size": 2.8, "mean_absolute_difference_in_changes_between_members_as_percent_of_their_mean_size": 7.0}, "RPBE against rev-vdW-DF2": {"on_each_member's_sign": {"agree": 15, "disagree": 0}, "on_each_pair's_order": {"agree": 101, "disagree": 0, "too_close_to_tell": 4}, "mean_difference": 0.474, "mean_absolute_difference_as_percent_of_the_mean_size": 11.9, "mean_absolute_difference_in_changes_between_members_as_percent_of_their_mean_size": 15.8}, "HSE06+D3(BJ) against rev-vdW-DF2": {"on_each_member's_sign": {"agree": 14, "disagree": 0}, "on_each_pair's_order": {"agree": 82, "disagree": 7, "too_close_to_tell": 2}, "mean_difference": 0.159, "mean_absolute_difference_as_percent_of_the_mean_size": 10.8, "mean_absolute_difference_in_changes_between_members_as_percent_of_their_mean_size": 30.9}}}, {"quantity": "barrier for hopping, in the easiest direction, in eV", "methods_and_checks": ["Plane-wave PAW in the DFT code. Sites and paths were searched on a learned potential that was corrected to each member's first method, and were converged in every semilocal one, while any hybrid's values are single points. A barrier for hopping is the highest saddle on the lowest route that was found from the adatom's lowest site to a copy of it, less that site's energy. On flat faces, mostly of metals, r²SCAN+rVV10's barriers have a median error of 26% against 87 measurements, which misses our mark of 20%. Only 9 of them weren't on metals."], "members": [{"member": "bare CoSi₂(111), ending in a Si–Co–Si trilayer", "r²SCAN+rVV10": 0.299, "rev-vdW-DF2": 0.171, "RPBE": 0.179}, {"member": "bare GaAs(110)", "note": "Its own record lists a doubt.", "r²SCAN+rVV10": 0.635, "rev-vdW-DF2": 0.561, "PBEsol": 0.571, "HSE06": 0.554}, {"member": "bare Ge(100), with buckled dimers (p(2×2))", "note": "Its own record lists a doubt.", "r²SCAN+rVV10": 0.879, "rev-vdW-DF2": 0.691, "PBEsol": 0.724, "HSE06": 0.946}, {"member": "bare InAs(110)", "note": "Its own record lists a doubt.", "r²SCAN+rVV10": 0.331, "rev-vdW-DF2": 0.282, "PBEsol": 0.292, "HSE06": 0.394}, {"member": "bare InP(110)", "note": "Its own record lists a doubt.", "r²SCAN+rVV10": 0.35, "rev-vdW-DF2": 0.237, "PBEsol": 0.283, "HSE06": 0.474}, {"member": "bare MgO(100)", "r²SCAN+rVV10": 0.324, "rev-vdW-DF2": 0.202, "PBEsol": 0.226, "HSE06": 0.52}, {"member": "bare NiAl(110)", "r²SCAN+rVV10": 0.048, "rev-vdW-DF2": 0.016, "RPBE": 0.046}, {"member": "bare NiSi(010), in the setting Pnma, whose b is the shortest axis", "note": "Its own record lists a doubt.", "r²SCAN+rVV10": 0.475, "rev-vdW-DF2": 0.364, "RPBE": 0.454}, {"member": "bare RuAl(110)", "note": "Its own record lists a doubt.", "rev-vdW-DF2": 0.216, "RPBE": 0.2}, {"member": "bare RuO₂(110)", "rev-vdW-DF2": 0.457, "r²SCAN+rVV10": 0.621, "RPBE": 0.564}, {"member": "bare Si(100), with buckled dimers (p(2×2))", "note": "Its own record lists a doubt.", "r²SCAN+rVV10": 1.273, "rev-vdW-DF2": 1.109, "PBEsol": 1.169, "HSE06": 1.321}, {"member": "bare TaC(100)", "r²SCAN+rVV10": 0.528, "rev-vdW-DF2": 0.468, "RPBE": 0.531}, {"member": "bare TiC(100)", "r²SCAN+rVV10": 0.229, "rev-vdW-DF2": 0.184, "RPBE": 0.283}, {"member": "bare TiN(100)", "note": "Its own record lists a doubt.", "r²SCAN+rVV10": 0.34, "rev-vdW-DF2": 0.309, "RPBE": 0.369}, {"member": "bare TiN(111), ending in Ti", "note": "Its own record lists a doubt.", "rev-vdW-DF2": 0.254, "r²SCAN+rVV10": 0.34, "RPBE": 0.251}, {"member": "bare WC(0001), ending in W", "r²SCAN+rVV10": 0.774, "RPBE": 0.553}, {"member": "bare ZrN(100)", "note": "Its own record lists a doubt.", "r²SCAN+rVV10": 0.189, "rev-vdW-DF2": 0.174, "RPBE": 0.26}, {"member": "bare anatase TiO₂(101)", "note": "Its own record lists a doubt.", "r²SCAN+rVV10": 0.15, "rev-vdW-DF2": 0.169, "PBEsol": 0.165, "HSE06": 0.166}, {"member": "bare cubic TaN(100), distorted", "note": "Its own record lists a doubt.", "rev-vdW-DF2": 0.333, "r²SCAN+rVV10": 0.365, "RPBE": 0.415}, {"member": "bare monoclinic HfO₂(-111)", "note": "Its own record lists a doubt.", "rev-vdW-DF2": 0.433}, {"member": "bare monoclinic ZrO₂(-111)", "note": "Its own record lists a doubt."}, {"member": "bare rutile TiO₂(110)", "note": "Its own record lists a doubt.", "r²SCAN+rVV10": 0.185, "rev-vdW-DF2": 0.408, "PBEsol": 0.369}, {"member": "bare tetragonal W₂N(001), of the β-Mo₂N type", "note": "Its own record lists a doubt.", "rev-vdW-DF2": 0.141, "r²SCAN+rVV10": 0.16, "RPBE": 0.192}, {"member": "bare wurtzite ZnO(10-10)", "note": "Its own record lists a doubt.", "r²SCAN+rVV10": 0.314, "rev-vdW-DF2": 0.269, "PBEsol": 0.278, "HSE06": 0.258}, {"member": "bare α-Al₂O₃(0001)", "note": "Its own record lists a doubt.", "r²SCAN+rVV10": 1.012, "rev-vdW-DF2": 1.118, "PBEsol": 1.115, "HSE06": 0.604}, {"member": "bare α-quartz SiO₂(0001), closed by siloxane bridges", "note": "Its own record lists a doubt.", "r²SCAN+rVV10": 0.068, "rev-vdW-DF2": 0.092, "PBEsol": 0.119, "HSE06": 0.029}, {"member": "bare β-Mo₂N(001)", "note": "Its own record lists a doubt.", "rev-vdW-DF2": 0.233, "r²SCAN+rVV10": 0.209, "RPBE": 0.078}, {"member": "bare θ-TaN(0001), ending in Ta", "note": "Its own record lists a doubt.", "rev-vdW-DF2": 0.42, "r²SCAN+rVV10": 0.5, "RPBE": 0.342}]}]}